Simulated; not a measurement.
{"formula": "Sr5CaS6", "space_group": "C2/m", "property": "lattice thermal conductivity", "of": {"temperature_K": 300}, "method": {"name": "the phonons' Boltzmann equation with three-phonon, four-phonon and isotope scattering, and wave-like tunnelling between branches, on forces from r²SCAN+rVV10", "program": "The DFT code, phono3py 4.13 and FourPhonon 1.3, with our own scripts for the force constants", "known_error": "In our test of r²SCAN near 300 K on 44 crystals that are bonded in three dimensions, it lay typically 13% above single crystals' measured values and 50% above polycrystals', and one in ten was off by a factor of 2."}, "notes": ["Sr and Ca are ordered here on sites with like surroundings, over which a real sample may mix them at random. The conductivity is the ordered model's. Scattering by disorder is left out, so the disordered alloy's may be several times lower, above all where it mixes unlike masses.", "The conductivity is a mean over directions, for the perfect lattice as it is at 0 K, whether or not that survives to this temperature.", "The force constants were fitted to the forces in 118 randomly displaced supercells, with Born charges found by perturbation theory with r²SCAN.", "The strongest bonds set the cubic forces' share, which says little of a loosely held atom.", "The carriers' medians are weighted by the heat that each mode carries, and that of the free path needn't be the product of the other two. These medians follow whichever modes still carry the heat, so more scattering can raise them.", "Branches are counted from the lowest at each wavevector.", "The phonons' mesh has 810 wavevectors, and a listed mode's share of the heat is that of all its equivalent wavevectors together. The modes nearest Γ also stand for the longer waves that the mesh misses, so their shares, and those of the lowest frequencies, depend on the mesh.", "Tunnelling between branches is in the conductivity, and is left out of the shares of the heat and of the medians.", "This cell is nearly made up of copies of a smaller one, whose branches it folds together, so tunnelling's share isn't settled. In our test, on structures that a learned potential relaxed and with its forces, practically pure MgO, Si and AlN in cells of 16 to 64 atoms got 11 to 25% less conductivity than in their own cells, and up to 22% of it counted as tunnelling, against under 1%.", "An element's sites are numbered in the order in which the structure lists them.", "Wavevectors q are in the reciprocal axes of the conventional cell. After ≡ comes the shortest equivalent one.", "The remaining notes are on the crystal's structure and ground state.", "The gap in r²SCAN+rVV10 is typically 20 to 30% too narrow, by our tests."], "values": {"conductivity_W_per_m_K": 7.6, "conductivity_by_axis_W_per_m_K": {"a": 7.7, "b": 7.4, "c": 7.9}, "principal_conductivities_W_per_m_K": [7.4, 7.5, 8.0], "isotopically_pure_conductivity_W_per_m_K": 7.7, "conductivity_in_100_nm_grains_W_per_m_K": 4.2, "conductivity_by_axis_within_one_100_nm_grain_W_per_m_K": {"a": 4.2, "b": 3.9, "c": 4.3}, "frequency_below_which_heat_is_carried_in_100_nm_grains_cm-1": {"50%": 76, "90%": 147}, "percent_of_heat_by_the_lowest_three_branches_in_100_nm_grains": 63, "lattice_thermal_diffusivity_mm2_per_s": 5.2, "isochoric_heat_capacity_MJ_per_m3_K": 1.47, "heat_carriers": {"median_free_path_nm": 70, "median_speed_km_per_s": 2.8, "median_lifetime_ps": 24, "percent_of_heat_capacity_that_carries_half_the_heat": 1.0}, "frequency_below_which_heat_is_carried_cm-1": {"50%": 54, "90%": 124}, "percent_of_heat_by_frequency_cm-1": {"0 to 20": 10, "20 to 40": 26, "40 to 60": 20, "60 to 80": 16, "80 to 100": 11, "100 to 120": 6, "120 to 140": 4, "140 to 160": 3, "over 160": 4}, "percent_of_heat_by_branch": {"1": 40, "2": 18, "3": 21, "4": 2, "5": 2, "6": 2, "7 to 36": 15}, "modes_that_carry_the_most_heat": [{"branch": 1, "at": "q = (0, 1/5, 0)", "equivalent_wavevectors": 2, "frequency_cm-1": 15, "speed_km_per_s": 2.8, "lifetime_ps": 580, "percent_of_heat": 3.7}, {"branch": 3, "at": "q = (0, 0, 1/9)", "equivalent_wavevectors": 2, "frequency_cm-1": 28, "speed_km_per_s": 5.1, "lifetime_ps": 160, "percent_of_heat": 3.1}, {"branch": 3, "at": "q = (1/9, 0, 0)", "equivalent_wavevectors": 2, "frequency_cm-1": 28, "speed_km_per_s": 5.1, "lifetime_ps": 150, "percent_of_heat": 3.0}, {"branch": 1, "at": "q = (0, 1/5, 1/9)", "equivalent_wavevectors": 4, "frequency_cm-1": 21, "speed_km_per_s": 2.8, "lifetime_ps": 250, "percent_of_heat": 2.7}, {"branch": 1, "at": "q = (1/9, 0, −1/9)", "equivalent_wavevectors": 2, "frequency_cm-1": 17, "speed_km_per_s": 2.8, "lifetime_ps": 440, "percent_of_heat": 2.7}, {"branch": 2, "at": "q = (1/9, 0, −1/9)", "equivalent_wavevectors": 2, "frequency_cm-1": 17, "speed_km_per_s": 2.8, "lifetime_ps": 440, "percent_of_heat": 2.7}, {"branch": 1, "at": "q = (1/9, 1/5, 0)", "equivalent_wavevectors": 4, "frequency_cm-1": 21, "speed_km_per_s": 2.8, "lifetime_ps": 220, "percent_of_heat": 2.4}, {"branch": 1, "at": "q = (1/9, 1/5, 1/9)", "equivalent_wavevectors": 4, "frequency_cm-1": 29, "speed_km_per_s": 2.7, "lifetime_ps": 180, "percent_of_heat": 1.4}], "heat_capacity_weighted_anharmonic_linewidth_percent_of_frequency": 1.0, "cubic_forces_at_classical_thermal_displacements_percent_of_harmonic": 17, "four_phonon_percent_of_heat_carrying_phonons_scattering": 6, "tunnelling_percent_of_conductivity": null}, "structure": {"cell": {"a": 7.303, "b": 12.649, "c": 7.301, "beta": 109.48}, "sites": [["Sr", "2a", 0, 0, 0], ["Sr", "4g", 0, 0.3329, 0], ["Sr", "4h", 0, 0.1665, 0.5], ["Ca", "2d", 0, 0.5, 0.5], ["S", "4i", 0.2562, 0, 0.7451], ["S", "8j", 0.2448, 0.3371, 0.7457]], "relaxed_in": "r²SCAN+rVV10", "starting_structure": "a calculated one from the Alexandria database"}, "ground_state": {"method": "r²SCAN+rVV10", "program": "dft", "energy_above_hull_meV_per_atom": 10, "magnetic_order": "none"}, "notes_on_the_results": {"notes": ["The direction of the lowest principal value lies along b.", "The conductivity would be 7% higher without four-phonon scattering, and unchanged in the relaxation-time approximation.", "Our own correction for the longest sound waves, which phono3py's mesh samples poorly, gives 12% of the conductivity.", "The grains' walls are taken to scatter every phonon. The conductivity in grains includes 0.22 W/(m K) of tunnelling, which was calculated again with the walls' scattering added to the modes' widths. The values by axis within one grain include tunnelling.", "By the fitted force constants, the lowest optical mode at Γ is 108 cm⁻¹, with 95% of its kinetic energy on Sr (76% on Sr2 and 19% on Sr3); and the lowest mode of the waves that double the cell, at the zone-boundary point q = (1, 0, 0) ≡ (0, 1, 0), is 69 cm⁻¹, with 79% of its kinetic energy on Sr (41% on Sr3 and 39% on Sr2) and 21% on S (21% on S2). A mode can be low because its atoms are heavy, so these shares needn't show which atom is held most loosely.", "A separate calculation of its harmonic spectrum, by frozen waves, found no imaginary mode at its own wavevectors."]}, "run_times": {"this_property": ["Drawing of randomly displaced supercells: 2 s on 4 vCPUs (AMD EPYC).", "r²SCAN+rVV10 single point, 122 runs: from 6 s (36 atoms, 6 k-points) to 28 s (60 atoms, 16 k-points) on 16 vCPUs, summing to 25 min.", "r²SCAN DFPT permittivity and Born charges with their ground state (12 atoms, 36 k-points, further k-points of its own for the field's response): 20 s on 16 vCPUs (AMD EPYC).", "phono3py and FourPhonon, phonon Boltzmann transport with three-phonon scattering and randomly sampled four-phonon processes, after a fit of force constants to given forces (12 atoms, 810 three-phonon q-points): 6.3 min on 16 vCPUs (AMD EPYC).", "Together these used 8.5 vCPU-hours."]}}